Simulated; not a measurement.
{"formula": "NbSn2", "space_group": "Fddd", "property": "a calculation that gave no result", "of": {"calculation": "the Boltzmann equation for a metal", "settings": {"spin-orbit": true, "functional": "PBEsol"}}, "method": {"name": "An attempt at harmonic phonons and their coupling to the electrons by linear response in PBEsol, with spin–orbit coupling, and then at the Boltzmann equation", "program": "dft"}, "caution": "The crystal's structure or ground state is in some doubt; see the notes after the results.", "structure": {"origin_choice": 2, "cell": {"a": 5.701, "b": 9.873, "c": 19.209}, "sites": [["Nb", "16g", 0.125, 0.125, 0.2523], ["Sn", "16f", 0.125, 0.2932, 0.125], ["Sn", "16g", 0.125, 0.125, 0.5422]], "relaxed_in": "r²SCAN", "starting_structure": "a measured one from the Crystallography Open Database"}, "ground_state": {"method": "r²SCAN", "program": "dft", "energy_above_hull_meV_per_atom": 0, "magnetic_order": "none"}, "notes_on_the_results": {"notes": ["It was stopped before it finished.", "The remaining notes are on the crystal's structure and ground state.", "Only estimates put some other structures of this formula higher, so one may still be lower. They rest on stored DFT results in the DFT code's r²SCAN+rVV10, shifted by a fit to the scale of the DFT code's r²SCAN. Only the shift depends on structures that a learned potential relaxed."]}, "run_times": {"this_calculation": ["PBEsol single point, 2 runs (12 atoms): 3 s (32 k-points) and 12 s (324 k-points) on 4 vCPUs (AMD EPYC).", "PBEsol relaxation (12 atoms, 189 k-points, 6 steps): 23 s on 16 vCPUs (AMD EPYC).", "PBEsol+SOC DFPT electron–phonon coupling with its ground state, Boltzmann resistivity and Eliashberg equations, unfinished (12 atoms, 243 k-points, 9-point q-mesh): 20 h on 60 vCPUs (AMD EPYC).", "Together these used 1200 vCPU-hours."]}}